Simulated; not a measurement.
{"material": "amorphous Sb₃₃S₃₆Te₃₁", "nominal_atomic_percent": {"S": 36.0, "Sb": 33.0, "Te": 31.0}, "how_its_cells_were_made": "A learned potential (a NEP) cooled 6 melts of about 100 atoms (starting temperature 1200 K) at 0.7 K/ps, under 0.3 GPa, and another, PET-MAD, annealed them. VASP, in r²SCAN+rVV10 without spin, then relaxed each glass's atoms and volume at 0 K. The melts were cooled under a load, which was chosen to bring six trial glasses near their measured densities. So fast a quench leaves more disorder than a real glass has, and the composition may really crystallise or unmix.", "cell": "Number 5 of 6. One cell's values scatter about the glass's.", "atoms_in_the_cell": {"S": 35, "Sb": 32, "Te": 30}, "structure": {"method": "A learned potential's quench, last relaxed in r²SCAN+rVV10 by our DFT code.", "cubic_cell_side_angstrom": 14.484, "positions_angstrom": {"S": [[7.05, 3.27, 13.51], [10.06, 4.34, 9.0], [9.98, 11.56, 0.08], [8.59, 12.91, 11.63], [8.15, 0.09, 0.66], [6.56, 4.71, 10.21], [1.41, 7.76, 7.75], [2.18, 8.88, 13.99], [12.11, 6.92, 7.46], [1.23, 10.5, 2.96], [10.73, 2.55, 3.81], [8.97, 7.7, 8.89], [10.69, 8.08, 1.21], [11.41, 9.44, 4.83], [13.29, 4.77, 4.79], [4.13, 8.4, 10.27], [4.51, 13.95, 5.95], [0.57, 7.15, 2.17], [8.33, 9.56, 12.35], [13.67, 0.49, 9.88], [1.56, 12.41, 7.17], [9.97, 6.17, 4.21], [5.4, 2.27, 1.86], [12.05, 5.01, 1.37], [12.27, 11.41, 2.1], [13.53, 3.97, 9.86], [4.32, 8.36, 2.52], [9.14, 6.08, 12.07], [7.47, 5.51, 2.21], [1.84, 13.4, 10.88], [2.86, 4.94, 9.76], [7.38, 9.37, 1.29], [4.69, 2.98, 7.42], [13.76, 10.16, 7.1], [0.44, 1.57, 12.91]], "Sb": [[11.59, 2.45, 9.82], [4.5, 2.09, 5.09], [2.13, 8.32, 3.64], [5.3, 4.77, 1.41], [3.1, 9.87, 8.55], [9.74, 10.08, 2.22], [2.55, 6.73, 11.38], [3.61, 12.2, 12.13], [12.47, 11.63, 4.5], [8.0, 7.17, 0.35], [2.95, 12.46, 4.51], [11.45, 9.28, 7.37], [7.17, 3.23, 7.5], [2.16, 5.91, 0.57], [12.9, 3.2, 2.84], [7.32, 7.07, 10.69], [7.68, 11.65, 13.53], [13.88, 11.97, 8.71], [0.35, 10.18, 0.64], [8.99, 10.84, 10.34], [3.1, 14.12, 8.06], [8.45, 3.71, 11.42], [14.23, 13.8, 12.33], [12.05, 6.84, 3.02], [10.21, 13.58, 1.6], [10.97, 6.52, 9.71], [8.76, 2.52, 0.59], [0.78, 2.26, 10.43], [3.28, 1.8, 0.67], [4.47, 9.46, 0.32], [2.85, 5.88, 7.49], [10.96, 4.37, 5.53]], "Te": [[5.34, 7.34, 7.76], [3.97, 5.08, 4.03], [10.79, 2.07, 13.09], [8.06, 8.56, 5.04], [1.09, 10.44, 10.66], [4.98, 11.97, 9.53], [4.5, 12.65, 2.07], [6.96, 12.53, 3.41], [7.54, 1.11, 9.45], [12.28, 0.66, 0.48], [1.82, 3.7, 2.45], [11.01, 13.41, 8.72], [6.47, 6.24, 5.4], [11.0, 1.3, 7.26], [3.34, 3.66, 13.07], [0.2, 5.2, 13.15], [5.41, 7.08, 13.49], [1.47, 12.73, 0.07], [5.17, 14.47, 12.93], [7.31, 2.04, 4.91], [13.22, 7.57, 12.84], [5.02, 1.53, 10.68], [11.79, 10.46, 10.64], [0.03, 7.82, 10.3], [9.98, 13.23, 4.8], [6.45, 10.78, 5.5], [1.18, 14.39, 3.43], [1.46, 2.08, 7.02], [8.96, 12.2, 7.15], [14.07, 0.74, 5.52]]}}, "density": {"method": "The volume that VASP's r²SCAN+rVV10 gave after the learned potential's quench.", "known_error": "It was about 4% under the measured density in 32 chalcogenide glasses and films.", "g_per_cm3": 4.83}, "thermal_conductivity": {"method": "Calculated by the harmonic theory of Allen and Feldman, in r²SCAN+rVV10 without spin, by our plane-wave PAW DFT code. That relaxed the cell's atoms again at its volume, to 0.003 eV/Å, and found its force constants by perturbation theory, at 300 eV and Γ. They were interpolated to 4×4×4 wavevectors, with the long-ranged forces of the Born charges. A mode's diffusivity sums its couplings to the others by the heat flux, and we gave that sum's delta function a Gaussian's standard deviation of 0.38 meV, which is four spacings of the lower half of the modes. The modes have Bose–Einstein statistics, and the structure is frozen at every temperature. Anharmonicity, the long free paths of sound waves, any electrons' heat and a film's interfaces are left out.", "known_error": "It usually reads low, and it failed its check on changes. For about 35 chalcogenide glasses and films at room temperature, it gave a median of about 0.75 of the measured value, and 0.6 to 1.15 for eight in ten. Most bulk selenides read about 0.7, as did Ge₂Sb₂Te₅, the best-measured film, while one laboratory's films and two Te-rich glasses mostly read high. It followed the changes among bulk Ge–Ga–Se glasses, but among like tellurides it did worse than assuming none. Other temperatures are unchecked, and many such glasses soften or crystallise below 600 K.", "cautions": ["Some of these results are doubtful; see the notes after them."], "at_300_k_w_per_m_k": 0.158, "along_x_y_and_z_at_300_k_w_per_m_k": [0.15, 0.167, 0.156], "by_temperature_w_per_m_k": {"100 K": 0.139, "150 K": 0.149, "200 K": 0.154, "250 K": 0.156, "300 K": 0.158, "400 K": 0.159, "500 K": 0.16, "600 K": 0.16}, "notes_on_the_results": {"cautions": ["In this cell, some interpolated modes away from Γ are imaginary, and are left out."]}}, "run_times": ["r²SCAN+rVV10 relaxation, perturbation theory with a field and Allen–Feldman sums in our DFT code (97 atoms): 776 s on 16 vCPUs (AMD EPYC)."]}